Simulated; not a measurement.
{"formula": "Zr3As", "space_group": "P4_2/n", "property": "plasma frequency and Fermi velocity", "method": {"name": "r²SCAN", "program": "The DFT code and BoltzTraP2 26.3.1", "known_error": "In our tests on 28 metals, its plasma frequencies missed the measured ones by 13% in the median and were mostly too high, most of all in the magnets Fe and FeSn, at 1.7 and 2.6 times the measured."}, "notes": ["BoltzTraP2 interpolated the bands from 888 irreducible k-points. The sums over the Fermi surface are at 300 K, without spin–orbit coupling. The plasma frequency is Drude's, unscreened. All electrons are taken to have one mean free path λ, which isn't calculated. Correlations that make electrons heavier are left out."], "values": {"plasma_frequency_eV": 1.56, "rms_fermi_velocity_1e5_m_per_s": 1.69, "resistivity_times_mean_free_path_1e-16_ohm_m2": 37.6, "lowest_plasma_frequency_eV": 1.37, "highest_plasma_frequency_eV": 1.89, "resistivity_times_mean_free_path_along_best_axis_1e-16_ohm_m2": 28.4, "resistivity_times_mean_free_path_along_worst_axis_1e-16_ohm_m2": 44.8}, "structure": {"origin_choice": 2, "cell": {"a": 11.022, "c": 5.471}, "sites": [["Zr", "8g", 0.0347, 0.5689, 0.2385], ["Zr", "8g", 0.1107, 0.2234, 0.0337], ["Zr", "8g", 0.1445, 0.6667, 0.7124], ["As", "8g", 0.0443, 0.2096, 0.5388]], "relaxed_in": "r²SCAN", "starting_structure": "a calculated one from the Materials Project"}, "ground_state": {"method": "r²SCAN", "program": "dft", "energy_above_hull_meV_per_atom": 0, "magnetic_order": "none"}, "notes_on_the_results": {"notes": ["The plasma frequency is 1.37 eV in the ab plane and 1.89 along c, with a root mean square of 1.56. On their own k-mesh, these sums have 0.68 states per eV and atom at the Fermi level.", "The resistivity times λ is 44.8 × 10⁻¹⁶ Ω m² in the ab plane and 28.4 along c, with a harmonic mean of 37.6."]}, "run_times": {"this_property": ["r²SCAN single point with band energies, 10 runs (32 atoms, 72 k-points): from 28 s (bands at 21 k-points) to 3.4 min (bands at 320 k-points) on 16 vCPUs (AMD EPYC), summing to 20 min.", "BoltzTraP2, band interpolation and Boltzmann transport, 5 runs (32 atoms): from 3 s (16 bands, 21 irreducible k-points) to 7 s (18 bands, 888 irreducible k-points) on 4 vCPUs (AMD EPYC), summing to 21 s.", "Together these used 5.5 vCPU-hours."]}}